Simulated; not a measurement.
{"formula": "TiVMn2", "space_group": "P4/mmm", "property": "magnetocrystalline anisotropy and orbital moments", "method": {"name": "r²SCAN with spin–orbit coupling, in the projected form, by second variation, summed by tetrahedra, without the spins' canting", "program": "dft", "known_error": "On 20 ferromagnetic metals in our tests, given their measured structures and orders, it had the measured easy direction for 16 and the anisotropy constant within a factor of two for 10, but another order can reverse its sign. r²SCAN has no unique form for spins that can tilt. On 60 random magnets with small cells, in the DFT code but with smearing, older PAW data and coarser k-meshes, the spin–orbit part in its multicollinear form, which we trust less, differed from the projected form's by a median of 21%, and had the other sign for 6."}, "notes": ["In the calculated order, spins are opposed in all of the Mn–V pairs at 2.58 Å and in none of the Mn–Mn pairs at 2.98 Å. The real crystal's pattern can be another.", "The anisotropy field is 2K/M, the magnetic hardness is √(K/μ₀M²), and the bound on the energy product is for a coercivity as large as that field.", "The anisotropy is for 0 K, and includes the dipolar energy. We haven't tested the orbital moments against measurements.", "The remaining notes are on the crystal's structure and ground state.", "r²SCAN can give a metal moments that are too large, or that the real one lacks, and can choose the wrong order."], "caution": "The crystal's structure or ground state is in some doubt; see the notes after the results.", "structure": {"cell": {"a": 4.218, "c": 2.984}, "sites": [["Ti", "1a", 0, 0, 0], ["V", "1c", 0.5, 0.5, 0], ["Mn", "2e", 0, 0.5, 0.5]], "relaxed_in": "r²SCAN", "starting_structure": "a calculated one from the Open Quantum Materials Database"}, "values": {"anisotropy_constant_MJ_per_m3": 0.061, "anisotropy_energy_meV_per_magnetic_atom": 0.0068, "easy_axis": "c", "direction_is_clear_of_the_k_point_error": true, "anisotropy_field_T": 0.71, "magnetic_hardness_parameter": 1.29, "bound_on_the_energy_product_kJ_per_m3": 9, "spin_magnetisation_T": 0.22, "orbital_moments_μB": {"spins along c": {"Ti": -0.014, "V": -0.025, "Mn": 0.012}, "spins along a": {"Ti": -0.012, "V": -0.025, "Mn": 0.012}}}, "ground_state": {"method": "r²SCAN", "program": "dft", "energy_above_hull_meV_per_atom": 23, "magnetic_order": "ferrimagnetic"}, "notes_on_the_results": {"notes": ["Spin–orbit coupling is added to the collinear state by second variation. In r²SCAN the spin moments within atomic spheres are Ti −0.85, V −1.81, Mn 2.19 μB. The magnetic atoms are taken to be those of V and Mn.", "The easy axis is c. Spins at right angles to it, along a, cost 0.0068 meV per magnetic atom more, so K = 0.061 MJ/m³, to within about 0.007 from the k-points and how they are summed.", "In meV per magnetic atom, the energy along a less that along c is made of +0.0064 from spin–orbit coupling in second variation with smearing, −0.0010 from removing the smearing and +0.0014 from the dipolar fields between the atoms (without a sample's shape). Half the change in each element's spin–orbit energy is Ti +0.0011, V +0.0017, Mn +0.0035. That splits what two elements cause together equally between them, and would add up to the first part if second order were exact.", "Orbital moments are means over a site's atoms, projected on orthogonalised (Löwdin) atomic orbitals, in second variation, and positive where parallel to the atom's spin.", "The dipolar part is summed over the spin density of the run without spin–orbit coupling. It leaves out each atom's field on itself, taking an atom to be all the points that lie nearest to it.", "In its projected form, r²SCAN sees the spin density only along the direction that is being tested, so a tilt of the spins away from that direction has no exchange field. Symmetry lets the spins cant when they lie along some of these directions. The projected form leaves out the energy of that canting, which can exceed the whole anisotropy, and reverse its sign.", "The finest k-mesh has 5,488 points. The directions' energies are summed on it by tetrahedra, which have no smearing but converge more slowly with the k-mesh. The density, the spin and orbital moments and the elements' shares have a Gaussian smearing of 0.1 eV. The PAW data and the cutoff, of 528 eV, are the defaults of the DFT code.", "The remaining notes are on the crystal's structure and ground state.", "Another structure of this formula, one from OQMD in space group P4/mmm too but with its atoms arranged differently, lies 17 meV per atom below the crystal."]}, "run_times": {"this_property": ["r²SCAN single point (4 atoms, 686 k-points, spin-polarised): 9 s on 4 vCPUs (Intel Xeon).", "NumPy and SciPy, dipolar sum over the spin density: 1 s on 4 vCPUs (Intel Xeon).", "r²SCAN single point with force-theorem magnetic anisotropy, continued from the converged state (4 atoms, 686 k-points, 5,488-point k-mesh for the non-self-consistent bands, spin-polarised): 75 s on 4 vCPUs (Intel Xeon).", "Together these used 5.7 vCPU-minutes."]}}